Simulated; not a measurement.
{"formula": "LaNi3As2", "space_group": "C2/m", "property": "Bader charges", "method": {"name": "r²SCAN, with Bader's analysis of the density", "program": "our DFT code", "known_error": "In our tests on over 100 crystals, our DFT code's and VASP's mean charges of an element differed by 0.01 e in the median, and by about 0.3 e at most, in perchlorates, where our DFT code's match a calculation with all the electrons."}, "notes": ["A Bader charge is not an oxidation state: in a salt it's usually smaller, and in an alloy it also counts how the atoms share the space.", "Our own script averages the atoms' charges, and gives any maximum of the density on a bond between two like atoms of a non-metal or metalloid to those atoms.", "Electrons between the atoms, as in an electride, count as an atom's unless the density has a maximum there."], "structure": {"cell": {"a": 15.1, "b": 3.938, "c": 7.186, "beta": 114.63}, "sites": [["La", "4i", 0.1493, 0, 0.0687], ["Ni", "4i", 0.0399, 0, 0.385], ["Ni", "4i", 0.3118, 0, 0.5509], ["Ni", "4i", 0.4076, 0, 0.3441], ["As", "4i", 0.1892, 0, 0.6716], ["As", "4i", 0.4758, 0, 0.7876]], "relaxed_in": "r²SCAN", "starting_structure": "a calculated one from the Alexandria database"}, "values": {"mean_charges_e": {"La": 1.52, "Ni": -0.04, "As": -0.71}, "mean_basin_volumes_Å3": {"La": 21.5, "Ni": 12.4, "As": 19.3}}, "ground_state": {"method": "r²SCAN", "program": "our DFT code", "energy_above_hull_meV_per_atom": 65, "magnetic_order": "none"}, "run_times": {"this_property": ["Our DFT code, r²SCAN single point with Bader charges (12 atoms, 480 k-points): 31 s on 16 vCPUs (AMD EPYC)."]}}